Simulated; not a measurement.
{"formula": "SiTeSe", "space_group": "C2/m", "property": "phonon spectrum", "method": {"name": "harmonic phonons by finite displacements in r²SCAN+rVV10", "program": "Our DFT code for the forces and phonopy 4.13 for the interpolation, with our own scripts for the force constants and sums", "known_error": "In our tests of r²SCAN, 11 of 136 crystals with a measured structure had an imaginary mode, and in 7 crystals whose lowest mode was at 20i to 73i cm⁻¹, VASP's lay within 9 cm⁻¹ of it."}, "notes": ["The force constants are from frozen waves at 14 distinct wavevectors, on a superlattice that is at least 13 Å across.", "The electrons are smeared by 0.15 eV, which weakens any anomaly that comes from the Fermi surface.", "The zone's boundary is listed only where a wave doubles the cell.", "In a metal an imaginary mode can depend on the functional: in our test on a compound without moments, one of about 70i cm⁻¹ in r²SCAN was a real 75 in PBEsol.", "The k-points can move a metal's low modes far: in our tests a denser mesh raised one by half in one metal, and made a large imaginary one real in another.", "The dispersion's lines are in the reciprocal axes of the conventional cell, and run from Γ up to the wave that doubles the primitive cell. A point with * is interpolated, which is least sure for the lowest branches, and can make a real mode imaginary.", "A negative frequency is an imaginary one.", "Wavevectors q are in the reciprocal axes of the conventional cell.", "The values leave out spin–orbit coupling."], "caution": "Some of these results are doubtful; see the notes after them.", "structure": {"cell": {"a": 15.074, "b": 3.353, "c": 7.93, "beta": 118.08}, "sites": [["Si", "4i", 0.0335, 0, 0.1666], ["Te", "4i", 0.1045, 0, 0.742], ["Se", "4i", 0.3527, 0, 0.7021]], "relaxed_in": "r²SCAN+rVV10", "starting_structure": "a calculated one from the Alexandria database"}, "values": {"has_imaginary_modes": true, "most_imaginary_frequency_cm-1": -31, "most_imaginary_at": "q = (1/4, 1/4, −1/4)", "highest_frequency_cm-1": 519, "optical_frequencies_at_gamma_cm-1": [40, 45, 46, 62, 76, 106, 106, 123, 175, 269, 376, 379, 448, 462, 517], "frequencies_at_zone_boundary_cm-1": {"q = (1/2, 1/2, 1/2)": [-21, 22, 44, 58, 69, 83, 85, 110, 120, 133, 165, 201, 266, 394, 394, 433, 444, 499], "q = (1/2, 1/2, 0)": [-15, 42, 45, 51, 61, 84, 86, 111, 118, 136, 166, 201, 270, 389, 397, 432, 447, 497], "q = (1, 0, 0)": [14, 23, 35, 42, 46, 62, 66, 77, 96, 102, 118, 171, 267, 376, 379, 433, 462, 516], "q = (1, 0, 1/2)": [15, 23, 25, 34, 45, 48, 64, 71, 104, 109, 110, 174, 262, 376, 380, 447, 454, 519], "q = (0, 0, 1/2)": [18, 26, 31, 32, 36, 60, 66, 69, 102, 102, 117, 171, 263, 376, 379, 436, 458, 519]}, "dispersion_cm-1": {"(ζ, 0, 0)": {"ζ = 0": [0, 0, 0, 40, 45, 46, 62, 76, 106, 106, 123, 175, 269, 376, 379, 448, 462, 517], "ζ = 1/4*": [5, 10, 14, 41, 45, 49, 62, 76, 105, 105, 122, 175, 268, 376, 379, 445, 462, 517], "ζ = 1/2": [10, 17, 26, 41, 46, 53, 64, 76, 102, 104, 120, 173, 268, 376, 379, 439, 462, 516], "ζ = 3/4*": [13, 22, 32, 42, 46, 59, 65, 77, 98, 103, 118, 171, 267, 376, 379, 434, 462, 516], "ζ = 1": [14, 23, 35, 42, 46, 62, 66, 77, 96, 102, 118, 171, 267, 376, 379, 433, 462, 516]}, "(0, ζ, 0)": {"ζ = 0": [0, 0, 0, 40, 45, 46, 62, 76, 106, 106, 123, 175, 269, 376, 379, 448, 462, 517], "ζ = 1/4*": [-26, -26, 34, 43, 56, 71, 73, 93, 118, 135, 167, 174, 260, 390, 397, 422, 430, 500], "ζ = 1/2": [-7, 42, 45, 52, 61, 82, 88, 109, 120, 136, 166, 201, 270, 389, 397, 432, 447, 497], "ζ = 3/4*": [-24, -15, 30, 43, 63, 69, 70, 95, 111, 130, 171, 177, 260, 390, 399, 419, 435, 501], "ζ = 1": [14, 23, 35, 42, 46, 62, 66, 77, 96, 102, 118, 171, 267, 376, 379, 433, 462, 516]}, "(0, 0, ζ)": {"ζ = 0": [0, 0, 0, 40, 45, 46, 62, 76, 106, 106, 123, 175, 269, 376, 379, 448, 462, 517], "ζ = 1/8*": [10, 11, 14, 40, 42, 49, 63, 74, 105, 106, 122, 175, 268, 376, 379, 446, 461, 517], "ζ = 1/4*": [17, 20, 23, 38, 40, 53, 65, 70, 104, 104, 121, 173, 266, 376, 379, 442, 460, 518], "ζ = 3/8*": [18, 27, 27, 35, 37, 57, 67, 68, 103, 103, 118, 172, 264, 376, 379, 438, 459, 519], "ζ = 1/2": [18, 26, 31, 32, 36, 60, 66, 69, 102, 102, 117, 171, 263, 376, 379, 436, 458, 519]}}, "density_of_states": {"bin_width_cm-1": 40, "percent_of_modes": [12, 19, 14, 7, 8, 0, 6, 0, 0, 11, 8, 4, 6], "percent_imaginary": 5.5}, "mean_frequency_cm-1": null, "zero_point_energy_meV_per_atom": null, "vibrational_entropy_J_per_K_mol_atoms": null, "isochoric_heat_capacity_J_per_K_mol_atoms": null}, "ground_state": {"method": "r²SCAN+rVV10", "program": "our DFT code", "energy_above_hull_meV_per_atom": 112, "magnetic_order": "none"}, "notes_on_the_results": {"notes": ["The imaginary modes weren't calculated again with more k-points, although too few can make one where the bands are steep.", "There are imaginary modes at 8 of the 14 wavevectors that were calculated. The lowest calculated mode is 31i cm⁻¹ at q = (1/4, 1/4, −1/4). It has 92% of its kinetic energy on Te, and moves the atoms mostly along b. Te moves furthest. So the crystal, as calculated, would distort at 0 K, unless zero-point motion prevents it. Heat can make such a structure stable, which harmonic phonons can't show.", "The sums over the modes don't count as values, since they need every mode to be real. With every imaginary mode, which is 5.5% of all, taken as a real one of the same size, the sums over the zone give a mean frequency of 189 cm⁻¹, a zero-point energy of 35.1 meV per atom, and at 298 K an entropy of 40.5 and a heat capacity of 22.4 J/(K·mol of atoms). The lowest gap in the spectrum runs from 201 to 256 cm⁻¹."]}, "run_times": {"this_property": ["Our DFT code, r²SCAN+rVV10 single point, 49 runs: from 14 s (6 atoms, 512 k-points) to 62 s (12 atoms, 256 k-points) on 16 vCPUs (AMD EPYC), summing to 30 min.", "Our DFT code, r²SCAN+rVV10 single point, 58 runs (24 atoms, 128 k-points): 47 s to 3.5 min each on 16 vCPUs, summing to 96 min.", "phonopy, phonon spectrum and thermal properties from given force constants (6 atoms): 2 s on 4 vCPUs (Intel Xeon).", "phonopy, phonon density of states from given force constants (6 atoms): 1 s on 4 vCPUs (Intel Xeon).", "phonopy, phonon dispersion from given force constants (6 atoms): 2 s on 4 vCPUs (Intel Xeon).", "Together these used 34 vCPU-hours."]}}